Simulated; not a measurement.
{"formula": "AgTaS3", "space_group": "Cmcm", "property": "plasma frequency and Fermi velocity", "method": {"name": "r²SCAN", "program": "The DFT code and BoltzTraP2 26.3.1", "known_error": "In our tests on 28 metals, its plasma frequencies missed the measured ones by 13% in the median and were mostly too high, most of all in the magnets Fe and FeSn, at 1.7 and 2.6 times the measured."}, "notes": ["The remaining notes are on the crystal's structure and ground state.", "r²SCAN puts Cu's and Ag's filled d levels too high, so such a compound's gap is typically 0.6 to 1.1 eV too narrow, and can close."], "caution": "Some of these results are doubtful; see the notes after them.", "values": {"plasma_frequency_eV": null, "rms_fermi_velocity_1e5_m_per_s": null, "resistivity_times_mean_free_path_1e-16_ohm_m2": null}, "structure": {"cell": {"a": 3.387, "b": 14.135, "c": 7.781}, "sites": [["Ag", "4a", 0, 0, 0], ["Ta", "4c", 0, 0.2627, 0.25], ["S", "4c", 0, 0.8963, 0.25], ["S", "8f", 0, 0.3266, 0.5707]], "relaxed_in": "r²SCAN", "starting_structure": "a measured one from the Crystallography Open Database"}, "ground_state": {"method": "r²SCAN", "program": "dft", "energy_above_hull_meV_per_atom": 0, "magnetic_order": "none"}, "notes_on_the_results": {"notes": ["BoltzTraP2 interpolated the bands from 490 irreducible k-points. The sums over the Fermi surface are at 300 K, without spin–orbit coupling. The plasma frequency is Drude's, unscreened. All electrons are taken to have one mean free path λ, which isn't calculated. Correlations that make electrons heavier are left out. The figures below failed a check, so they are only a guide, and aren't given as values.", "The plasma frequency is 0.32 eV along c, 0.18 along b and 0.18 along a, with a root mean square of 0.23. The root-mean-square velocity is 1.98 × 10⁵ m/s.", "The resistivity times λ is 1100 × 10⁻¹⁶ Ω m² along c, 2900 along a and 3000 along b, with a harmonic mean of 1900. A product of over 999 isn't given as a value, since it is only rough, and the k-mesh's noise can make it far too low.", "With under 0.02 states per eV and atom at the Fermi level the sums are unsure, since the k-meshes may miss or misjudge such small pockets of carriers. The valence and conduction bands overlap by next to nothing, if at all, so the number of carriers depends strongly on the temperature.", "A plasma frequency under 0.2 eV may be mostly the k-mesh's noise."]}, "run_times": {"this_property": ["r²SCAN single point with band energies, 5 runs (10 atoms, 270 k-points): from 6 s (bands at 96 k-points) to 17 s (bands at 490 k-points) on 16 vCPUs, summing to 55 s.", "BoltzTraP2, band interpolation and Boltzmann transport, 3 runs (10 atoms, 4 bands): from 3 s (96 irreducible k-points) to 4 s (490 irreducible k-points) on 4 vCPUs (AMD EPYC), summing to 10 s.", "Together these used 15 vCPU-minutes."]}}